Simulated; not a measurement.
{"formula": "Ba4Pd2Zn", "space_group": "Cm", "property": "relaxed structure and formation energy", "method": {"name": "r²SCAN", "program": "dft", "known_error": "On alloys and other crystals with few anions or none in our tests, it missed measured formation enthalpies by 0.05 eV per atom and volumes by 1.5% on average. Its competing phases and elements may have used any of our builds. Put on one zero, their energies agreed within 0.13 meV per atom in nine of ten, but about one magnetic run in fifty ended in another state."}, "notes": ["A learned potential took the relaxation's first steps, and DFT finished it. No distortion of lower symmetry was looked for, except any that an order of spins or orbitals brings, so the crystal may be unstable against one.", "The hull is built from a list of measured and predicted phases of these elements, in the same method. Most of those were relaxed by a learned potential and then loosely by DFT, which in a few left the potential's cell as it was.", "In our tests the cohesive energies of 22 transition metals missed by 0.4 eV per atom on average, and a compound carries its elements' errors in proportion.", "The states at the Fermi level are averaged over about 0.1 eV.", "A label such as Ba1 counts that element's sites, in the structure's order.", "The formation energy is relative to bcc Ba, fcc Pd (ferromagnetic in r²SCAN, unlike the real metal; the moments lower that metal by about 10 meV per Pd atom) and hcp Zn.", "Our list of phases has no other structure of this formula, so none was compared."], "structure": {"cell": {"a": 12.993, "b": 9.737, "c": 8.773, "beta": 108.69}, "sites": [["Ba", "2a", 0, 0, 0], ["Ba", "2a", 0.0071, 0, 0.5076], ["Ba", "2a", 0.484, 0, 0.9897], ["Ba", "2a", 0.4975, 0, 0.51], ["Ba", "4b", 0.2222, 0.2364, 0.8627], ["Ba", "4b", 0.2424, 0.2377, 0.369], ["Pd", "2a", 0.2735, 0, 0.1363], ["Pd", "2a", 0.2907, 0, 0.6448], ["Pd", "4b", 0.4241, 0.2684, 0.7122], ["Zn", "2a", 0.7816, 0, 0.1412], ["Zn", "2a", 0.8049, 0, 0.6554]], "relaxed_in": "r²SCAN", "before_relaxation": {"source": "a calculated one from the Alexandria database", "space_group": "Cm", "cell": {"a": 13.165, "b": 9.731, "c": 8.868, "beta": 108.98}, "sites": [["Ba", "2a", 0, 0, 0], ["Ba", "2a", 0.0044, 0, 0.5087], ["Ba", "2a", 0.4838, 0, 0.9904], ["Ba", "2a", 0.4946, 0, 0.5081], ["Ba", "4b", 0.2189, 0.2375, 0.8612], ["Ba", "4b", 0.2363, 0.238, 0.3688], ["Pd", "2a", 0.2749, 0, 0.1381], ["Pd", "2a", 0.2879, 0, 0.6451], ["Pd", "4b", 0.4235, 0.2654, 0.7137], ["Zn", "2a", 0.7821, 0, 0.1424], ["Zn", "2a", 0.8024, 0, 0.6551]]}}, "values": {"formation_energy_eV_per_atom": -0.389, "energy_above_hull_meV_per_atom": 65, "cohesive_energy_eV_per_atom": 2.93, "band_gap_eV": 0.0, "states_at_fermi_level_per_eV_per_atom": 0.6, "unenhanced_sommerfeld_coefficient_mJ_per_K2_per_mol_of_atoms": 1.4, "density_g_per_cm3": 5.23, "volume_Å3_per_atom": 37.55, "magnetic_order": "none", "dimensions_of_bonding": 3, "is_polar": true, "nearest_neighbours_Å": {"Pd–Zn": 2.69, "Pd–Pd": 3.09, "Ba–Pd": 3.19, "Ba–Zn": 3.26}, "neighbours": {"Ba1": "2 Zn at 3.26 and 3.44 Å, 3 Pd (2 at 3.29 and 1 at 3.37 Å) and 8 Ba at 4.16 to 4.42 Å", "Ba2": "3 Pd (2 at 3.27 and 1 at 3.49 Å), 2 Zn at 3.28 and 3.59 Å and 4 Ba (2 at 4.14 and 2 at 4.15 Å)", "Ba3": "4 Pd (1 at 3.25, 1 at 3.37 and 2 at 3.49 Å), 1 Zn at 3.66 Å and 2 Ba at 3.96 Å", "Ba4": "4 Pd (1 at 3.26, 2 at 3.46 and 1 at 3.62 Å), 1 Zn at 3.78 Å and 2 Ba at 3.90 Å", "Ba5": "4 Pd at 3.24 to 3.67 Å, 2 Zn at 3.46 and 3.51 Å and 8 Ba at 3.96 to 4.43 Å", "Ba6": "3 Pd (1 at 3.19, 1 at 3.20 and 1 at 3.26 Å), 2 Zn at 3.38 and 3.49 Å and 2 Ba at 3.90 and 4.14 Å", "Pd1": "7 Ba at 3.20 to 3.62 Å", "Pd2": "2 Pd at 3.09 Å and 7 Ba at 3.25 to 3.49 Å", "Pd3": "1 Zn at 2.69 Å, 1 Pd at 3.09 Å and 7 Ba at 3.19 to 3.67 Å", "Zn1": "7 Ba at 3.38 to 3.66 Å", "Zn2": "2 Pd at 2.69 Å (114° apart) and 7 Ba at 3.26 to 3.78 Å"}, "lowest_mixture_of_other_formulas": [{"formula": "Ba2PdZn", "space_group": "R3m", "share_of_atoms": 0.571, "formation_energy_eV_per_atom": -0.456, "structure_is_from": "OQMD"}, {"formula": "Ba2Pd", "space_group": "R3m", "share_of_atoms": 0.429, "formation_energy_eV_per_atom": -0.452, "structure_is_from": "OQMD"}], "energy_above_that_mixture_meV_per_atom": 65}, "notes_on_the_results": {"notes": ["No lower state came from starting with parallel spins. The relaxation ended with a net 0.09 μB in its cell of 14 atoms, which counts as only a trace, so the final run had no spin."]}, "run_times": {"relaxation_and_ground_state": ["The learned potential PET-MAD, first guess at the structure, which DFT may not use (14 atoms): 19 s on 4 vCPUs (AMD EPYC).", "r²SCAN single point, 2 runs (14 atoms): 39 s (72 k-points, light settings) and 3.0 min (24 k-points, spin-polarised) on 4 vCPUs (Intel Xeon).", "r²SCAN single point, 2 runs (14 atoms, 72 k-points, spin-polarised, light settings): 15 to 69 s each on 16 vCPUs.", "r²SCAN relaxation, 2 runs (14 atoms): 88 s (180 k-points, 4 steps) and 6.3 min (84 k-points, spin-polarised, 7 steps) on 16 vCPUs (Intel Xeon).", "r²SCAN single point with band energies (14 atoms, 105 k-points, bands at 149 k-points): 29 s on 16 vCPUs (AMD EPYC).", "Together these used 2.8 vCPU-hours."]}}